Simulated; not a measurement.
{"formula": "MnFeNiGa", "space_group": "F-43m", "property": "relaxed structure and formation energy", "method": {"name": "r²SCAN", "program": "dft", "known_error": "On magnetic metals in our tests, it missed measured formation enthalpies by 0.08 eV per atom and volumes by 2% on average. Its competing phases and elements may have used any of our builds. Put on one zero, their energies agreed within 0.13 meV per atom in nine of ten, but about one magnetic run in fifty ended in another state."}, "notes": ["A learned potential took the relaxation's first steps, and DFT finished it. No distortion of lower symmetry was looked for, except any that an order of spins or orbitals brings, so the crystal may be unstable against one.", "The hull is built from a list of measured and predicted phases of these elements, in the same method. Most of those were relaxed by a learned potential and then loosely by DFT, which in a few left the potential's cell as it was.", "In our tests the cohesive energies of 22 transition metals missed by 0.4 eV per atom on average, and a compound carries its elements' errors in proportion.", "The states at the Fermi level are averaged over about 0.1 eV.", "Our list of phases has no other structure of this formula, so none was compared.", "r²SCAN puts the magnetic metals Cr, Fe and Co too low in energy beside many of their compounds, so one that has been made can seem unstable, most of all where that element is among its competing phases. In our tests, the formation energies of CoSb, Co₂P, Zr₂Co, HfCo₂, FeGe, FeSi and Cr₃Si lay about 0.1 to 0.2 eV per atom above measured ones, but those of Pt's alloys with Cr or Fe (CrPt₃, FePt, FePt₃ and Fe₃Pt) lay about as far below.", "r²SCAN can give a metal moments that are too large, or that the real one lacks, and can choose the wrong order."], "caution": "Some of these results are doubtful; see the notes after them.", "structure": {"cell": {"a": 5.796}, "sites": [["Mn", "4a", 0, 0, 0], ["Fe", "4c", 0.25, 0.25, 0.25], ["Ni", "4d", 0.75, 0.75, 0.75], ["Ga", "4b", 0.5, 0.5, 0.5]], "relaxed_in": "r²SCAN", "before_relaxation": {"source": "a calculated one from the Open Quantum Materials Database", "space_group": "F-43m", "cell": {"a": 5.783}, "sites": [["Mn", "4a", 0, 0, 0], ["Fe", "4c", 0.25, 0.25, 0.25], ["Ni", "4d", 0.75, 0.75, 0.75], ["Ga", "4b", 0.5, 0.5, 0.5]]}}, "values": {"formation_energy_eV_per_atom": -0.167, "energy_above_hull_meV_per_atom": 109, "cohesive_energy_eV_per_atom": 4.01, "band_gap_eV": 0.0, "states_at_fermi_level_per_eV_per_atom": 0.46, "unenhanced_sommerfeld_coefficient_mJ_per_K2_per_mol_of_atoms": 1.09, "density_g_per_cm3": 8.16, "volume_Å3_per_atom": 12.17, "magnetic_order": "ferrimagnetic", "kind_of_order_is_decided_in_this_method": true, "net_moment_μB_per_formula_unit": 3.95, "dimensions_of_bonding": 3, "is_polar": false, "nearest_neighbours_Å": {"Fe–Ga": 2.51, "Mn–Ni": 2.51}, "neighbours": {"Mn": "4 Ni at 2.51 Å, 4 Fe at 2.51 Å and 6 Ga at 2.90 Å", "Fe": "4 Ga at 2.51 Å, 4 Mn at 2.51 Å and 6 Ni at 2.90 Å", "Ni": "4 Mn at 2.51 Å, 4 Ga at 2.51 Å and 6 Fe at 2.90 Å", "Ga": "4 Fe at 2.51 Å, 4 Ni at 2.51 Å and 6 Mn at 2.90 Å"}, "lowest_mixture_of_other_formulas": [{"formula": "MnNiGa", "space_group": "P6_3/mmc", "share_of_atoms": 0.6, "formation_energy_eV_per_atom": -0.367, "structure_is_from": "the Materials Project"}, {"formula": "Fe5Ga", "space_group": "C2/m", "share_of_atoms": 0.3, "formation_energy_eV_per_atom": -0.09, "structure_is_by_analogy": true}, {"formula": "MnNi", "space_group": "Pm-3m", "share_of_atoms": 0.1, "formation_energy_eV_per_atom": -0.292, "structure_is_from": "the Materials Project"}], "energy_above_that_mixture_meV_per_atom": 109}, "measured": ["Measured: saturation moment per atom 0.8625 μB (5 K, SQUID magnetometry)."], "notes_on_the_results": {"notes": ["The formation energy is relative to antiferromagnetic δ-Mn (lower in r²SCAN than its usual form), ferromagnetic bcc Fe, ferromagnetic fcc Ni and α-Ga.", "In its magnetic order, a distortion shifts atoms by up to 0.07 Å, which is averaged out in the structure that is given."]}, "run_times": {"relaxation_and_ground_state": ["The learned potential PET-OMat, first guess at the structure, which DFT may not use (4 atoms): 9 s on 4 vCPUs (AMD EPYC).", "r²SCAN single point, 16 runs (spin-polarised): from 7 s (4 atoms, 1,024 k-points, light settings) to 31 s (16 atoms, 256 k-points, light settings) on 4 vCPUs (AMD EPYC), summing to 4.4 min.", "r²SCAN single point, 3 runs (spin-polarised): from 18 s (8 atoms, 972 k-points) to 32 s (16 atoms, 1,372 k-points) on 16 vCPUs (AMD EPYC), summing to 79 s.", "r²SCAN relaxation, 3 runs (4 atoms, 9×9×9 k-mesh, spin-polarised): from 10 s (2 steps) to 18 s (6 steps) on 4 vCPUs (AMD EPYC), summing to 45 s.", "r²SCAN relaxation, 9 runs (spin-polarised): from 9 s (8 atoms, 500 k-points, 5 steps) to 26 s (8 atoms, 392 k-points, 12 steps) on 16 vCPUs (AMD EPYC), summing to 2.3 min.", "r²SCAN single point, 3 runs (4 atoms, spin-polarised, light settings): from 9 s (9×9×9 k-mesh) to 14 s (1,024 k-points) on 4 vCPUs (AMD EPYC), summing to 34 s.", "r²SCAN single point with band energies (16 atoms, 1,372 k-points, bands at 55 k-points, spin-polarised): 45 s on 16 vCPUs (AMD EPYC).", "Together these used 94 vCPU-minutes."]}}